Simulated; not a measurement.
{"formula": "In3AsSe3", "space_group": "Cm", "property": "dielectric response", "method": {"name": "r²SCAN perturbation theory for the field, and r²SCAN+rVV10 finite displacements for the vibrations, at 0 K", "program": "dft", "known_error": "In our tests against measurements, in r²SCAN, electronic permittivities of main-group and closed-shell compounds were typically 4% too high (65 crystals), and static ones under 20 were 4% off (85, mostly measured at room temperature)."}, "notes": ["In our tests on crystals that have gaps under 1.5 eV and no Pb or Bi, the electronic permittivity was up to 40% off.", "The indices and the reflectance, at normal incidence, hold well below the gap and above the vibrations, and the polarisability is by Clausius and Mossotti's relation. A single permittivity is a mean over directions, and the single index and the reflectance follow from the mean electronic permittivity. The principal indices are listed lowest first, and the birefringence is their spread.", "Tensors have x along a and y in the plane of a and b, and a Born tensor is that of the atom at its site's listed position, with a row for each direction of the field. An element's sites are numbered in the structure's order.", "The listed frequencies are harmonic, at Γ and transverse, with each degenerate set given once. Stability away from Γ wasn't calculated.", "The static permittivity is for a cell that keeps its shape, so it leaves out any part from a piezoelectric strain."], "caution": "Some of these results are doubtful; see the notes after them.", "structure": {"cell": {"a": 13.842, "b": 4.151, "c": 7.222, "beta": 100.05}, "sites": [["In", "2a", 0, 0, 0], ["In", "2a", 0.2285, 0, 0.7639], ["In", "2a", 0.488, 0, 0.4961], ["As", "2a", 0.4215, 0, 0.8107], ["Se", "2a", 0.1847, 0, 0.0887], ["Se", "2a", 0.6791, 0, 0.5337], ["Se", "2a", 0.9121, 0, 0.2988]], "relaxed_in": "r²SCAN+rVV10", "starting_structure": "a calculated one from the Materials Project"}, "values": {"static_permittivity": 13.3, "electronic_permittivity": 7.97, "ionic_permittivity": 5.29, "refractive_index": 2.82, "principal_refractive_indices": [2.778, 2.79, 2.902], "birefringence": 0.124, "reflectance_below_the_gap": 0.227, "electronic_polarisability_Å3_per_formula_unit": 34.1, "static_permittivity_tensor": [[10.8, 0, -0.1], [0, 18.3, 0], [-0.1, 0, 10.7]], "electronic_permittivity_tensor": [[7.75, 0, -0.03], [0, 8.42, 0], [-0.03, 0, 7.74]], "born_charges_e": [{"site": "In1", "mean": 2.67, "tensor": [[2.39, 0, 0.6], [0, 2.89, 0], [-0.54, 0, 2.72]]}, {"site": "In2", "mean": 2.72, "tensor": [[3.22, 0, -0.15], [0, 2.81, 0], [-0.04, 0, 2.14]]}, {"site": "In3", "mean": 2.7, "tensor": [[2.46, 0, -0.65], [0, 2.81, 0], [0.44, 0, 2.84]]}, {"site": "As", "mean": -2.07, "tensor": [[-1.95, 0, -0.04], [0, -2.29, 0], [0.04, 0, -1.95]]}, {"site": "Se1", "mean": -1.77, "tensor": [[-2.74, 0, 0.19], [0, -0.9, 0], [0.24, 0, -1.66]]}, {"site": "Se2", "mean": -2.07, "tensor": [[-2.38, 0, -0.43], [0, -2.62, 0], [-0.62, 0, -1.22]]}, {"site": "Se3", "mean": -2.19, "tensor": [[-1.01, 0, 0.48], [0, -2.7, 0], [0.49, 0, -2.86]]}], "infrared_active_frequencies_cm-1": [24, 43, 45, 54, 66, 86, 125, 161, 165, 170, 182, 186, 200, 214, 217, 226, 231, 241], "permittivity_that_each_adds": [2.0, 0.17, 0.15, 0.03, 0.01, 0.23, 0.13, 0.57, 0.0, 0.09, 0.3, 0.34, 0.43, 0.21, 0.1, 0.2, 0.22, 0.1], "other_optical_frequencies_cm-1": [], "highest_polar_longitudinal_frequency_cm-1": 253}, "ground_state": {"method": "r²SCAN+rVV10", "program": "dft", "energy_above_hull_meV_per_atom": 18, "magnetic_order": "none"}, "notes_on_the_results": {"notes": ["The least direct gap is only 0.47 eV in r²SCAN, whose gaps are usually too narrow, so the electronic permittivity and the figures that follow from it may be too large. In our tests r²SCAN's ε∞ was 7% above measurement in GaAs, but 29% in Cu₂O, whose band edge has d states.", "Of the 5.29 that the ions add to the mean permittivity, 2.00 comes from the vibration at 24 cm⁻¹ (kinetic energy 69% Se and 22% In), 0.57 from that at 161 cm⁻¹ (67% Se and 33% In) and 0.43 from that at 200 cm⁻¹ (44% In, 40% Se and 16% As). The polar vibrations' mean frequency, weighted by what each adds and taken over inverse squares, is 38 cm⁻¹.", "The lowest optical vibration's kinetic energy is 69% Se and 22% In, and the highest one's 45% In, 36% Se and 19% As.", "The remaining notes are on the crystal's structure and ground state.", "In r²SCAN+rVV10, a gap as narrow as this crystal's is often half the real one, or less."]}, "run_times": {"this_property": ["r²SCAN+rVV10 finite-difference Γ-point phonons with their ground state, 2 runs (7 atoms): 2.6 min (200 k-points) and 7.8 min (768 k-points) on 16 vCPUs (AMD EPYC).", "r²SCAN DFPT permittivity and Born charges with their ground state (7 atoms, 200 k-points, further k-points of its own for the field's response): 80 s on 16 vCPUs (AMD EPYC).", "Together these used 3.1 vCPU-hours."]}}